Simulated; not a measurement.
{"formula": "C23H40N2O5", "space_group": "P1", "property": "orbital make-up of the electronic states", "method": {"name": "r²SCAN+rVV10, with Löwdin's projections of the states", "program": "our DFT code", "known_error": "In our tests on 61 crystals, our DFT code and VASP agreed within 0.05 eV on a centre and 1 point on a share nine times in ten, but another choice of orbitals often changes a share by 10 to 60% of itself, and typically moves a centre by 0.1 eV, or by 0.3 for an early metal's d and 0.7 for a metal's p."}, "notes": ["Our DFT code projects the states on free atoms' orbitals, made orthogonal by Löwdin's method, and our own script averages over energy, so counts and shares are approximate.", "A shell's centre is the mean energy of the middle 80% of its filled states, over all its element's atoms, and its marks are the means around their 10% and 90% points. Its count includes its share of the bonds, so a formally empty shell has one too.", "Energies are from the valence-band top, and states are counted down to −12 eV. A shell may have gaps between its marks, so its centre is a mean and needn't be a level. Weight in a distant band can pull a mark far out, and the centre too.", "The shares of the highest filled and the lowest empty state are means over any states that are degenerate with them. Those within 0.3 eV can differ, since a flatter band nearby can outweigh that state.", "The rest of the states lies in shells that aren't named, such as most elements' outer s, or in no orbital, as between the atoms.", "The remaining notes are on the crystal's structure and ground state.", "In a crystal of molecules, the gap in r²SCAN+rVV10 was typically 35 to 45% narrower than by G₀W₀ in our tests."], "caution": "Some of these results are doubtful; see the notes after them.", "values": {"filled_shells": {"C 2p": {"electrons_per_atom": 2.9, "centre_eV": -4.28, "lower_mark_eV": -8.4, "upper_mark_eV": -1.6}, "H 1s": {"electrons_per_atom": 0.7, "centre_eV": -4.85, "lower_mark_eV": -10.6, "upper_mark_eV": -2.0}, "O 2p": {"electrons_per_atom": 4.6, "centre_eV": -3.15, "lower_mark_eV": -7.5, "upper_mark_eV": -0.5}, "N 2p": {"electrons_per_atom": 3.8, "centre_eV": -4.78, "lower_mark_eV": -9.6, "upper_mark_eV": -0.1}}, "shares_within_0.3_eV_of_the_valence_band_top_percent": {"N 2p": 50, "O 2p": 24, "C 2p": 20, "H 1s": 2, "the rest": 3}, "shares_within_0.3_eV_of_the_conduction_band_bottom_percent": {"C 2p": 73, "O 2p": 14, "N 2p": 5, "H 1s": 2, "the rest": 5}, "shares_of_the_highest_filled_state_percent": {"N 2p": 55, "O 2p": 22, "C 2p": 19, "H 1s": 2, "the rest": 3}, "shares_of_the_lowest_empty_state_percent": {"C 2p": 72, "O 2p": 19, "H 1s": 4, "the rest": 5}}, "structure": {"cell": {"a": 4.979, "b": 9.464, "c": 13.382, "alpha": 73.79, "beta": 86.24, "gamma": 80.28}, "sites": [["C", "1a", 0, 0, 0], ["C", "1a", -0.0032, 0.2609, 0.5389], ["C", "1a", 0.0059, 0.4509, 0.3665], ["C", "1a", 0.0347, 0.9952, 0.8054], ["C", "1a", 0.0322, 0.458, 0.1716], ["C", "1a", 0.1278, 0.3548, 0.4671], ["C", "1a", 0.1273, 0.1651, 0.6358], ["C", "1a", 0.1839, 0.4249, 0.2733], ["C", "1a", 0.2356, 0.4346, 0.0852], ["C", "1a", 0.2975, 0.9294, 0.0188], ["C", "1a", 0.2089, 0.5168, 0.6812], ["C", "1a", 0.3662, 0.8653, 0.5001], ["C", "1a", 0.3551, 0.9803, 0.3042], ["C", "1a", 0.3727, 0.5152, 0.7723], ["C", "1a", 0.5254, 0.9298, 0.4017], ["C", "1a", 0.6566, 0.0565, 0.4156], ["C", "1a", 0.6617, 0.6658, 0.8131], ["C", "1a", 0.7319, 0.6855, 0.3814], ["C", "1a", 0.7581, 0.8108, 0.7759], ["C", "1a", 0.8689, 0.6147, 0.1398], ["C", "1a", 0.9109, 0.1051, 0.0683], ["C", "1a", 0.9255, 0.8514, 0.833], ["C", "1a", 0.9492, 0.0847, 0.886], ["H", "1a", 0.0364, 0.1935, 0.0517], ["H", "1a", 0.002, 0.6972, 0.1358], ["H", "1a", 0.0584, 0.1807, 0.8648], ["H", "1a", 0.1481, 0.648, 0.3711], ["H", "1a", 0.1298, 0.448, 0.0134], ["H", "1a", 0.0549, 0.6165, 0.6611], ["H", "1a", 0.2578, 0.97, 0.8033], ["H", "1a", 0.1976, 0.0731, 0.3102], ["H", "1a", 0.2396, 0.9566, 0.5242], ["H", "1a", 0.2356, 0.79, 0.4891], ["H", "1a", 0.1062, 0.4192, 0.701], ["H", "1a", 0.2836, 0.3087, 0.2928], ["H", "1a", 0.2547, 0.8915, 0.2946], ["H", "1a", 0.3355, 0.3655, 0.4808], ["H", "1a", 0.333, 0.8759, 0.1014], ["H", "1a", 0.3475, 0.4926, 0.2622], ["H", "1a", 0.3584, 0.3237, 0.1067], ["H", "1a", 0.3649, 0.845, 0.977], ["H", "1a", 0.2468, 0.5127, 0.8425], ["H", "1a", 0.3762, 0.5159, 0.0689], ["H", "1a", 0.4285, 0.0152, 0.9934], ["H", "1a", 0.3389, 0.5138, 0.6127], ["H", "1a", 0.5055, 0.8055, 0.5631], ["H", "1a", 0.4822, 1.0187, 0.2355], ["H", "1a", 0.4994, 0.1409, 0.4341], ["H", "1a", 0.5383, 0.4206, 0.7902], ["H", "1a", 0.6991, 0.1585, 0.0547], ["H", "1a", 0.6844, 0.882, 0.7012], ["H", "1a", 0.7317, 0.1294, 0.8757], ["H", "1a", 0.7665, 0.1074, 0.345], ["H", "1a", 0.7024, 0.6317, 0.1947], ["H", "1a", 0.7985, 0.0154, 0.4798], ["H", "1a", 0.7521, 0.1117, 0.6864], ["H", "1a", 0.7819, 0.6356, 0.0633], ["H", "1a", 0.7864, 0.2518, 0.5285], ["H", "1a", 0.8012, 0.4267, 0.3607], ["H", "1a", 0.8738, 0.9115, 0.0216], ["H", "1a", 0.889, 0.3778, 0.1828], ["H", "1a", 0.9305, 0.045, 0.1508], ["H", "1a", 0.9885, 0.7736, 0.9073], ["O", "1a", 0.3723, 0.1547, 0.6534], ["O", "1a", 0.5134, 0.6398, 0.3865], ["O", "1a", 0.4898, 0.6513, 0.7446], ["O", "1a", 0.7632, 0.8215, 0.3867], ["O", "1a", 0.7247, 0.5709, 0.8937], ["N", "1a", 0.9544, 0.088, 0.7029], ["N", "1a", 0.9749, 0.6062, 0.3676]], "relaxed_in": "r²SCAN+rVV10", "starting_structure": "a measured one from the Crystallography Open Database"}, "ground_state": {"method": "r²SCAN+rVV10", "program": "our DFT code", "energy_above_hull_meV_per_atom": 114, "magnetic_order": "none"}, "notes_on_the_results": {"notes": ["What a shell has below the lowest energy that is counted, as in the 2s bands of N, O and F, is left out, so its count can be short. That limit may run through a band here, so the marks and centres of H 1s may depend on it.", "The remaining notes are on the crystal's structure and ground state.", "The crystal's relaxation moved far from the starting structure.", "Its volume ends 5% smaller than in the measured structure from which it began. The calculation leaves out thermal and zero-point expansion."]}, "run_times": {"this_property": ["Our DFT code, r²SCAN+rVV10 single point with density of states (70 atoms, 45 k-points, 420-point k-mesh for the density of states): 5.5 min on 16 vCPUs (AMD EPYC)."]}}